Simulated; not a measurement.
{"formula": "MgCoAs2O7", "space_group": "P2_1/c", "property": "orbital make-up of the electronic states", "method": {"name": "r²SCAN+U (U = 2.3 eV on Co), with Löwdin's projections of the states", "program": "our DFT code", "known_error": "In our tests on eleven compounds of Cr to Ni, VASP's U, which acts on other orbitals than our DFT code's, gave the d states 1 to 9 points more of the valence edge, in one made the lowest empty state another band's, and moved the d states' centre up by up to 0.4 eV and the anion's p down by up to 0.6 in the five where those were compared, while another choice of orbitals often changes a share by 10 to 60% of itself."}, "notes": ["Our DFT code projects the states on free atoms' orbitals, made orthogonal by Löwdin's method, and our own script averages over energy, so counts and shares are approximate.", "A shell's centre is the mean energy of the middle 80% of its filled states, over all its element's atoms, and its marks are the means around their 10% and 90% points. Its count includes its share of the bonds, so a formally empty shell has one too.", "What a shell has below the lowest energy that is counted, as in the 2s bands of N, O and F, is left out, so its count can be short.", "Energies are from the valence-band top, and states are counted down to −12 eV, or −17 for As 4s. A shell may have gaps between its marks, so its centre is a mean and needn't be a level. Weight in a distant band can pull a mark far out, and the centre too.", "The U lowers the filled states of the shell that it acts on and raises the empty ones, so these figures depend on its size.", "The shares of the highest filled and the lowest empty state are means over any states that are degenerate with them. Those within 0.3 eV can differ, since a flatter band nearby can outweigh that state.", "The remaining notes are on the crystal's structure and ground state.", "In our tests on oxides, the gap in r²SCAN with a U missed measured ones by 0.5 eV on average, and was about as often too wide as too narrow.", "r²SCAN+U can choose the wrong magnetic order, or give one to a crystal that really has none."], "caution": "Some of these results are doubtful; see the notes after them.", "values": {"filled_shells": {"Co 3d": {"electrons_per_atom": 7.2, "centre_eV": -2.34, "lower_mark_eV": -5.1, "upper_mark_eV": -0.2}, "As 4s": {"electrons_per_atom": 0.5, "centre_eV": -9.51, "lower_mark_eV": -10.7, "upper_mark_eV": -6.7}, "As 4p": {"electrons_per_atom": 1.2, "centre_eV": -5.62, "lower_mark_eV": -7.8, "upper_mark_eV": -3.1}, "O 2p": {"electrons_per_atom": 5.1, "centre_eV": -3.28, "lower_mark_eV": -6.9, "upper_mark_eV": -1.2}}, "shares_within_0.3_eV_of_the_valence_band_top_percent": {"Co 3d": 68, "O 2p": 30, "As 4p": 1, "the rest": 1}, "shares_within_0.3_eV_of_the_conduction_band_bottom_percent": {"As 4s": 23, "O 2p": 16, "Co 3d": 9, "As 4p": 1, "the rest": 50}, "shares_of_the_highest_filled_state_percent": {"Co 3d": 61, "O 2p": 37, "the rest": 1}, "shares_of_the_lowest_empty_state_percent": {"As 4s": 25, "O 2p": 14, "Co 3d": 2, "the rest": 59}}, "structure": {"cell": {"a": 7.208, "b": 8.527, "c": 9.572, "beta": 114.73}, "sites": [["Mg", "4e", 0.2319, 0.0691, 0.1132], ["Co", "4e", 0.3065, 0.0573, 0.6722], ["As", "4e", 0.0458, 0.736, 0.7319], ["As", "4e", 0.4774, 0.7289, 0.0365], ["O", "4e", 0.0169, 0.5921, 0.6059], ["O", "4e", 0.1471, 0.2446, 0.7139], ["O", "4e", 0.0992, 0.5925, 0.1776], ["O", "4e", 0.2426, 0.6663, 0.901], ["O", "4e", 0.3642, 0.2414, 0.551], ["O", "4e", 0.4501, 0.5998, 0.6118], ["O", "4e", 0.4763, 0.0796, 0.3394]], "relaxed_in": "r²SCAN+U (U = 2.3 eV on Co)", "starting_structure": "a calculated one from the Materials Project"}, "ground_state": {"method": "r²SCAN+U", "program": "our DFT code", "energy_above_hull_meV_per_atom": 4, "magnetic_order": "antiferromagnetic"}, "notes_on_the_results": {"notes": ["The rest of the states lies in shells that aren't named, such as most elements' outer s, or in no orbital, as between the atoms. At the conduction-band bottom it is so large that the named shells are a poor description. Most metals' empty p shells aren't projected on, so their neighbours' counts and shares take in part of that weight.", "The remaining notes are on the crystal's structure and ground state.", "The crystal's relaxation moved far from the starting structure.", "The electrons with a U may settle in several states, and this is the lowest that a search found in this cell."]}, "run_times": {"this_property": ["Our DFT code, r²SCAN+U single point with density of states (44 atoms, 36 k-points, 392-point k-mesh for the density of states, spin-polarised): 11 min on 16 vCPUs (AMD EPYC)."]}}